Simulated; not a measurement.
{"series": "Guests put into the same voids of amorphous Ru₄₆W₂₈N₂₆, in which only the guest changes", "guest": "Zn", "host": "amorphous Ru₄₆W₂₈N₂₆", "what": "One extra Zn atom, put in turn into each cell's roomiest void and the roomiest that lies 4.5 Å or more from that, and the lowest way that was found out of the place in which it comes to rest. That can be the site of a host atom, which it has pushed away. These are single hops, often uphill or with neighbours moving too, and not a path across the film.", "method": "Plane-wave PAW DFT in our DFT code, in neutral cells at the host's own lattice, with a Gaussian smearing of 0.1 eV and no vibrational terms. r²SCAN relaxed the atoms to about 0.025 eV/Å, and ran climbing-image elastic bands to 0.06, at the one k-point (¼, ¼, ¼) and without the program's default test that a top has only one unstable direction. Its energies are single points with a search for lower electronic states, on a shifted 2×2×2 mesh, with a smooth cutoff centred on 510 eV, and are extrapolated to no smearing. PBEsol and RPBE have the same structures, scaled to the host's volume in that functional, with no relaxation or search of their own, so a very low barrier can come out negative. They start from r²SCAN's state, or for a foreign guest from V to Ni afresh, with a moment on it.", "search": "The learned potential PET-MAD-S 1.6 let the guest fall, up to six times, to any lower state that it found within 2 Å or behind a barrier under 0.3 eV. It then pulled it in up to 16 directions until it rested in a well 2 Å or more away, and relaxed up to six of those paths. r²SCAN ran up to four of the lowest. From r²SCAN's start, another learned potential then made bands to up to 32 points around the guest, and r²SCAN ran up to three of the lowest. Where r²SCAN met a lower start, both searches proposed again from there, for up to six rounds in all. r²SCAN's lowest band from the last start that moves the guest 1.8 Å or more is given, with any that ends in a well preferred. In 1 of the voids a like guest's result pointed to a much lower path or site, so its path, or its whole structure with this guest in its place, was tried too, with more rounds from any lower start. ", "definitions": "The solution energy is the cell's with the guest, less the host's and that of an atom of the guest's element. Where the host relaxed to a lower state once the guest was taken out, that state is the reference (host_settled_by_eV). The barrier is the path's top over its start, and the top over the element is the sum of those two. Any settling of the glass along the path counts in its top and end. Where the guest's resting place includes the chief moves of a still lower state, which the same cell reached once a guest was taken out in another run, that one is the reference (host_settled_in_another_run_by_eV). An element's reference is its crystal, relaxed in each functional: hexagonal close-packed Zn. A rate is (kT/h) exp(−barrier/kT), with that prefactor assumed, for a guest that is already at the start. It ignores the hop back, and so is no rate of diffusion. Neighbours lie within 0.45 Å of the sum of the two covalent radii. Charges and volumes are Bader's, and are null where the program warned of unstable basins at or beside the guest, and for Be, whose charges proved erratic. Moments are Hirshfeld's, and in a host that is otherwise no magnet a small one on the cell alone may be an artefact. atoms_near lists those within 3.6 Å of the guest, by their x, y and z from it in Å. band is at the one k-point, and gives each image's distance of the guest from its start in Å, and its energy in eV. Of the other bands, an unfinished one was usually stopped as too high, so its top is no saddle, and one to no well ends under 0.05 eV below its top. band's_warnings are the program's own codes. estimated_change_at_a_relaxed_volume_eV comes from the pressures and the bulk modulus, and isn't included in any value.", "lab_check": "This missed its check. It rests on three loose measurements of Cu's activation energy, with a mark of 25% on average. The last probably includes the energy of solution, and our mean top over the element is 58% under it. We found no value that we could use for amorphous Ta–N, Ta–Si–N, Ti–Si–N, W–N or a carbide. In 32 scored cases in metallic glasses the same barrier was on average 53% off, and too low in all. So these single hops' barriers and rates shouldn't be taken for those of long-range diffusion. No solution energy was checked.", "known_errors": "Sites differ, so in nitrides and carbides a case's mean solution energy has a standard error of about 0.24 eV (34% of its typical size), and its mean barrier one of 0.23 eV (18%). In other hosts those are 0.16 eV (26%) and 0.18 eV (16%). A missed path leaves a barrier too high, and a missed site leaves a solution energy too high and usually its barrier too low. A settling of the glass that no run exposed counts as binding, and leaves a solution energy too low. The later rounds of the search lowered the first round's top by over 0.1 eV in 161 of 791 voids. In 5% of hops the motion across the top is chiefly the host's, so the barrier of the guest's own step may differ. In 15 cases, a search twice as hard from another seed moved 90 solution energies by a mean of 0.24 eV (31% of their mean size): 22 down and 14 up by over 0.1 eV, and at worst by 2.0. It moved 88 barriers by a mean of 0.29 eV (22% of their mean size): 22 down and 24 up by over 0.1 eV, and at worst by 2.5. It moved those 15 cases' mean barriers by a mean of 0.16 eV (12% of their mean size). Going from the one k-point to the mesh moved 1309 barriers of voids and vacancies by a mean of 0.05 eV (5% of their mean size), and a 3×3×3 mesh then moved 16 voids' barriers by a mean of 0.02 eV (1% of their mean size). VASP's r²SCAN, on the same structures, differed from 23 barriers by a mean of 0.005 eV (0.5% of their mean size). The test of a top's order left 13 voids' barriers unchanged, 12 of them in metallic glasses. Three more, in trial cells of nitrides, gave no comparison, as the repeat found a lower start. No larger cell was tried.", "the_host": {"cells": "3 periodic cells with no surface, chosen from four or five for a low energy and no strong Bragg peak, though so small a cell can be partly ordered or demixed. Learned potentials quenched them from the melt (NEP89, under 1 GPa, at about 9 and 30 K/ps; PET-MAD-S 1.6 at about 200 K/ps), with springs to keep hot anions from pairing. The learned PET-MAD-S 1.6 annealed each briefly and kept whichever of 400 or more local disturbances, swaps of unlike atoms among them, lowered it, and r²SCAN relaxed it to about zero stress. Such a glass can still settle further, and a deposited film can be more porous, less pure or crystalline.", "atoms_in_a_cell": {"N": 28, "Ru": 50, "W": 30}, "in_r²SCAN_without_spin": {"density_g_cm3": 13.04, "one_cell's_rough_bulk_modulus_GPa": 260, "states_at_the_Fermi_level_per_eV_and_atom": 0.58, "mean_Bader_charges_e": {"N": -1.32, "Ru": -0.07, "W": 1.34}}}, "over_the_voids": {"solution_energy_eV": {"count": 6, "mean": {"r²SCAN": -0.03, "PBEsol": -0.14, "RPBE": 0.23}, "r²SCAN's_range": [-0.91, 0.51], "r²SCAN's_standard_error": 0.22, "methods'_agreement_beyond_0.05_eV": {"on_each_member's_sign": {"agree": 3, "disagree": 1, "too_close_to_tell": 2}, "on_each_pair's_order": {"agree": 14, "disagree": 1}}}, "barrier_eV": {"count": 6, "mean": {"r²SCAN": 1.39, "PBEsol": 1.48, "RPBE": 1.24}, "r²SCAN's_standard_error": 0.13, "methods'_agreement_beyond_0.05_eV": {"on_each_member's_sign": {"agree": 6, "disagree": 0}, "on_each_pair's_order": {"agree": 13, "disagree": 1, "too_close_to_tell": 1}}}, "top_over_the_element_eV": {"count": 6, "mean": {"r²SCAN": 1.36, "PBEsol": 1.33, "RPBE": 1.47}, "r²SCAN's_range": [0.16], "r²SCAN's_standard_error": 0.31, "methods'_agreement_beyond_0.05_eV": {"on_each_member's_sign": {"agree": 6, "disagree": 0}, "on_each_pair's_order": {"agree": 14, "disagree": 0, "too_close_to_tell": 1}}}}, "voids": [{"cell": 1, "solution_energy_eV": {"r²SCAN": 0.26, "PBEsol": -0.01, "RPBE": 0.61}, "barrier_eV": {"PBEsol": 1.05, "RPBE": 0.83}, "top_over_the_element_eV": {"r²SCAN": 1.2, "PBEsol": 1.03, "RPBE": 1.43}, "end_over_start_eV": {"r²SCAN": -0.22, "PBEsol": 0.0, "RPBE": -0.4}, "log10_of_the_hop's_rate_per_s": {"100 °C": {"r²SCAN": 0.2, "PBEsol": -1.2, "RPBE": 1.7, "spread": 2.9}, "400 °C": {"r²SCAN": 6.1, "PBEsol": 5.3, "RPBE": 7.0, "spread": 1.7}}, "host_settled_by_eV": {"r²SCAN": 0.05}, "in_r²SCAN": {"start's_distance_from_the_void_Å": 1.0, "at_the_start": {"neighbours": {"N": {"count": 1, "shortest_Å": 2.03, "mean_Å": 2.03}, "Ru": {"count": 3, "shortest_Å": 2.59, "mean_Å": 2.72}, "W": {"count": 4, "shortest_Å": 2.66, "mean_Å": 2.73}}, "charge_e": 0.27, "volume_Å³": 13.2, "moment_μB": 0.0, "atoms_near": "N -0.01 -0.34 2.00; Ru 2.29 -0.36 -1.14; W -0.05 0.41 -2.62; W 1.31 -1.83 1.52; W -0.35 2.71 0.20; N -0.95 2.00 -1.65; Ru 2.36 1.13 0.95; Ru -1.94 0.50 1.95; N -2.70 -0.59 0.40; W -2.49 0.83 -1.04; N 1.06 -1.29 -2.44; N 1.65 2.78 0.17; N -1.54 -2.90 -0.73; W 0.28 1.36 3.11; N 0.94 -3.27 0.24"}, "host_atoms_displaced_over_1_Å_at_the_start": {"N": 1}, "rise_in_the_cell's_pressure_on_insertion_GPa": -0.04, "estimated_change_at_a_relaxed_volume_eV": {"solution_energy": 0.0, "barrier": -0.03}, "at_the_top": {"neighbours": {"N": {"count": 3, "shortest_Å": 1.99, "mean_Å": 2.06}, "Ru": {"count": 3, "shortest_Å": 2.64, "mean_Å": 2.74}, "W": {"count": 3, "shortest_Å": 2.72, "mean_Å": 2.93}}, "charge_e": 0.97, "volume_Å³": 10.6, "moment_μB": 0.0, "atoms_near": "N 1.42 0.85 1.09; N -1.90 0.64 -0.18; N -0.79 -1.64 -1.19; Ru -1.27 1.72 1.56; Ru -0.10 -2.60 0.51; W 2.32 -0.92 1.09; N 0.29 2.25 -1.59; N 1.73 -2.22 -0.33; Ru 0.57 -0.11 2.86; W -2.62 -1.29 -0.37; W -1.69 2.07 -1.61; W 0.89 1.29 -3.13; N 1.98 -0.35 -2.88; W -1.08 -1.27 -3.10"}, "moving_most_across_the_top": "the guest", "at_the_end": {"neighbours": {"N": {"count": 1, "shortest_Å": 2.3, "mean_Å": 2.3}, "Ru": {"count": 7, "shortest_Å": 2.44, "mean_Å": 2.65}, "W": {"count": 1, "shortest_Å": 2.64, "mean_Å": 2.64}}, "charge_e": 0.41, "volume_Å³": 11.1, "moment_μB": 0.0}, "jump_Å": 3.55, "neighbours_left_behind": 7, "other_atoms_that_moved_over_1_Å": ["N 1.0"], "band": [[0.0, 0.0], [0.7, 0.19], [1.3, 0.21], [1.3, 0.27], [1.2, 0.61], [1.5, 0.9], [2.2, 0.82], [2.5, 0.85], [3.2, 0.33], [3.5, 0.01], [3.5, -0.21]], "other_bands'_tops_eV": ["0.96", "0.97", "0.98", "0.99", "1.00"], "moved_with_spin": false, "rise_in_the_cell's_pressure_from_start_to_top_GPa": 0.75}}, {"cell": 1, "solution_energy_eV": {"r²SCAN": -0.91, "PBEsol": -0.67, "RPBE": -0.53}, "barrier_eV": {"r²SCAN": 1.08, "PBEsol": 0.75, "RPBE": 0.67}, "top_over_the_element_eV": {"r²SCAN": 0.16, "PBEsol": 0.08, "RPBE": 0.14}, "end_over_start_eV": {"r²SCAN": 0.8, "PBEsol": 0.39, "RPBE": 0.65}, "log10_of_the_hop's_rate_per_s": {"100 °C": {"r²SCAN": -1.6, "PBEsol": 2.8, "RPBE": 3.8, "spread": 5.4}, "400 °C": {"r²SCAN": 5.1, "PBEsol": 7.6, "RPBE": 8.1, "spread": 3.0}}, "in_r²SCAN": {"start's_distance_from_the_void_Å": 1.1, "at_the_start": {"neighbours": {"N": {"count": 2, "shortest_Å": 2.0, "mean_Å": 2.05}, "Ru": {"count": 4, "shortest_Å": 2.54, "mean_Å": 2.71}, "W": {"count": 2, "shortest_Å": 3.07, "mean_Å": 3.1}}, "charge_e": 0.67, "volume_Å³": 12.2, "moment_μB": 0.0}, "host_atoms_displaced_over_1_Å_at_the_start": {"N": 1, "Ru": 1}, "rise_in_the_cell's_pressure_on_insertion_GPa": 1.62, "estimated_change_at_a_relaxed_volume_eV": {"solution_energy": -0.04, "barrier": -0.07}, "at_the_top": {"neighbours": {"Ru": {"count": 4, "shortest_Å": 2.35, "mean_Å": 2.52}, "W": {"count": 2, "shortest_Å": 3.01, "mean_Å": 3.06}}, "charge_e": 0.43, "volume_Å³": 13.5, "moment_μB": 0.0, "atoms_near": "Ru -0.51 1.92 1.26; Ru 0.31 -1.58 -1.80; Ru 0.98 1.09 -2.19; N -1.55 -1.79 -1.26; Ru -1.75 0.08 -2.05; N 1.43 1.98 1.19; N 0.62 -2.67 -0.07; N 2.61 -0.73 1.25; W 1.68 0.57 2.44; W -2.88 1.15 -0.08; Ru -1.90 -0.32 2.50; N -0.05 0.00 3.19; W -0.91 2.80 -1.51; W 2.52 -2.18 -0.09; N -3.18 -0.55 0.99; N -2.05 2.87 0.26"}, "moving_most_across_the_top": "the guest", "at_the_end": {"neighbours": {"N": {"count": 1, "shortest_Å": 2.06, "mean_Å": 2.06}, "Ru": {"count": 3, "shortest_Å": 2.43, "mean_Å": 2.56}, "W": {"count": 3, "shortest_Å": 2.95, "mean_Å": 2.98}}, "charge_e": 0.59, "volume_Å³": 12.6, "moment_μB": 0.0}, "jump_Å": 1.94, "neighbours_left_behind": 4, "other_atoms_that_moved_over_1_Å": ["N 1.0"], "band": [[0.0, 0.0], [0.0, 0.07], [0.2, 0.54], [0.9], [1.6, 0.9], [1.8, 0.77], [2.0, 0.71], [1.9, 0.57]], "other_bands'_tops_eV": ["1.59", "1.67", "1.62 (unfinished)", "2.58 (unfinished)", "2.96 (unfinished)"], "moved_with_spin": false, "rise_in_the_cell's_pressure_from_start_to_top_GPa": 0.93}}, {"cell": 2, "solution_energy_eV": {"r²SCAN": 0.51, "PBEsol": 0.34, "RPBE": 0.69}, "barrier_eV": {"PBEsol": 2.17, "RPBE": 1.68}, "top_over_the_element_eV": {"PBEsol": 2.51, "RPBE": 2.37}, "end_over_start_eV": {"PBEsol": 1.97, "RPBE": 1.54}, "log10_of_the_hop's_rate_per_s": {"100 °C": {"r²SCAN": -11.2, "PBEsol": -16.4, "RPBE": -9.8, "spread": 6.6}, "400 °C": {"r²SCAN": -0.2, "PBEsol": -3.1, "RPBE": 0.6, "spread": 3.7}}, "in_r²SCAN": {"start's_distance_from_the_void_Å": 0.2, "at_the_start": {"neighbours": {"Ru": {"count": 8, "shortest_Å": 2.41, "mean_Å": 2.67}, "W": {"count": 2, "shortest_Å": 2.52, "mean_Å": 2.56}}, "charge_e": 0.14, "volume_Å³": 10.7, "moment_μB": 0.0}, "host_atoms_displaced_over_1_Å_at_the_start": {}, "rise_in_the_cell's_pressure_on_insertion_GPa": 1.54, "estimated_change_at_a_relaxed_volume_eV": {"solution_energy": -0.04, "barrier": -0.16}, "at_the_top": {"neighbours": {"N": {"count": 1, "shortest_Å": 2.08, "mean_Å": 2.08}, "Ru": {"count": 5, "shortest_Å": 2.32, "mean_Å": 2.59}, "W": {"count": 2, "shortest_Å": 2.54, "mean_Å": 2.88}}, "charge_e": 0.39, "volume_Å³": 11.1, "moment_μB": 0.0, "atoms_near": "N 0.01 -1.00 -1.83; Ru 0.72 -0.26 2.19; Ru -1.61 1.55 -0.70; Ru 0.74 -2.30 -0.08; W 0.60 0.92 -2.29; N -0.44 2.60 0.57; Ru -1.54 -1.91 1.24; N 0.30 -2.18 1.96; Ru 2.95 -0.23 -0.92; W -1.38 1.76 2.31; W 1.28 2.60 1.57; W -1.75 -0.72 -2.73; Ru -3.25 0.07 0.85; N 2.48 1.32 -2.08; Ru 3.02 0.93 1.58; Ru 0.19 3.35 -1.26"}, "moving_most_across_the_top": "the guest", "at_the_end": {"neighbours": {"N": {"count": 1, "shortest_Å": 2.11, "mean_Å": 2.11}, "Ru": {"count": 5, "shortest_Å": 2.3, "mean_Å": 2.48}, "W": {"count": 3, "shortest_Å": 2.73, "mean_Å": 2.96}}, "charge_e": 0.36, "volume_Å³": 11.2, "moment_μB": 0.0}, "jump_Å": 2.33, "neighbours_left_behind": 6, "other_atoms_that_moved_over_1_Å": ["Ru 1.3"], "band": [[0.0, 0.0], [0.2, 0.22], [0.3, 0.57], [0.4, 1.04], [0.8, 1.22], [1.7, 1.76], [2.3, 1.61]], "other_bands'_tops_eV": ["2.00", "2.10 (unfinished)", "2.15 (unfinished)", "2.31 (unfinished)", "3.09 (unfinished)"], "moved_with_spin": false, "rise_in_the_cell's_pressure_from_start_to_top_GPa": 1.92}}, {"cell": 2, "solution_energy_eV": {"r²SCAN": 0.37, "PBEsol": 0.2, "RPBE": 0.42}, "barrier_eV": {"r²SCAN": 1.64, "PBEsol": 1.69, "RPBE": 1.59}, "top_over_the_element_eV": {"r²SCAN": 2.01, "PBEsol": 1.89, "RPBE": 2.01}, "end_over_start_eV": {"r²SCAN": 1.12, "PBEsol": 1.2, "RPBE": 1.01}, "log10_of_the_hop's_rate_per_s": {"100 °C": {"r²SCAN": -9.3, "PBEsol": -9.9, "RPBE": -8.6, "spread": 1.3}, "400 °C": {"r²SCAN": 0.8, "PBEsol": 0.5, "RPBE": 1.2, "spread": 0.7}}, "in_r²SCAN": {"start's_distance_from_the_void_Å": 0.7, "at_the_start": {"neighbours": {"N": {"count": 1, "shortest_Å": 2.17, "mean_Å": 2.17}, "Ru": {"count": 7, "shortest_Å": 2.51, "mean_Å": 2.71}, "W": {"count": 3, "shortest_Å": 2.62, "mean_Å": 2.82}}, "charge_e": 0.38, "volume_Å³": 10.6, "moment_μB": 0.0, "atoms_near": "N -1.65 -0.79 -1.17; Ru 1.43 -1.19 1.68; Ru 1.41 1.70 -1.19; Ru -0.19 -2.57 -0.40; N 0.34 0.58 -2.53; W -1.42 1.50 -1.61; Ru 1.43 1.70 1.39; W -1.11 -0.35 2.40; Ru 2.37 -1.22 -0.76; N 0.64 0.40 2.72; Ru -2.17 1.48 1.13; N -0.23 -2.33 1.64; Ru -2.94 -0.97 0.39; W -0.72 -1.10 -2.88; Ru -0.35 3.19 0.08"}, "host_atoms_displaced_over_1_Å_at_the_start": {"N": 1}, "rise_in_the_cell's_pressure_on_insertion_GPa": 2.11, "estimated_change_at_a_relaxed_volume_eV": {"solution_energy": -0.08, "barrier": -0.1}, "at_the_top": {"neighbours": {"N": {"count": 1, "shortest_Å": 2.37, "mean_Å": 2.37}, "Ru": {"count": 6, "shortest_Å": 2.32, "mean_Å": 2.54}, "W": {"count": 2, "shortest_Å": 2.65, "mean_Å": 2.66}}, "charge_e": 0.25, "volume_Å³": 10.9, "moment_μB": 0.0}, "moving_most_across_the_top": "the guest", "at_the_end": {"neighbours": {"Ru": {"count": 6, "shortest_Å": 2.45, "mean_Å": 2.65}, "W": {"count": 3, "shortest_Å": 2.79, "mean_Å": 2.9}}, "charge_e": 0.28, "volume_Å³": 11.8, "moment_μB": 0.0}, "jump_Å": 3.28, "neighbours_left_behind": 8, "other_atoms_that_moved_over_1_Å": ["Ru 1.6"], "band": [[0.0, 0.0], [0.2, 0.19], [0.6, 0.74], [1.1, 1.29], [1.6, 1.62], [2.0, 1.68], [2.2, 1.67], [2.6, 1.54], [2.9, 1.38], [3.1, 1.24], [3.3, 1.17]], "other_bands'_tops_eV": ["1.68", "1.88", "1.92 (unfinished)", "2.76 (unfinished)", "2.86 (unfinished)"], "moved_with_spin": false, "rise_in_the_cell's_pressure_from_start_to_top_GPa": 1.1}}, {"cell": 3, "doubts": ["Some of these results are doubtful; see the notes after them."], "solution_energy_eV": {"r²SCAN": -0.04, "PBEsol": -0.19, "RPBE": 0.2}, "barrier_eV": {"r²SCAN": 1.54, "PBEsol": 1.66, "RPBE": 1.53}, "top_over_the_element_eV": {"r²SCAN": 1.51, "PBEsol": 1.47, "RPBE": 1.73}, "end_over_start_eV": {"r²SCAN": 1.02, "PBEsol": 1.05, "RPBE": 0.93}, "log10_of_the_hop's_rate_per_s": {"100 °C": {"r²SCAN": -7.9, "PBEsol": -9.6, "RPBE": -7.7, "spread": 1.9}, "400 °C": {"r²SCAN": 1.6, "PBEsol": 0.7, "RPBE": 1.7, "spread": 1.0}}, "host_settled_by_eV": {"r²SCAN": 0.34}, "in_r²SCAN": {"start's_distance_from_the_void_Å": 0.4, "at_the_start": {"neighbours": {"N": {"count": 1, "shortest_Å": 2.16, "mean_Å": 2.16}, "Ru": {"count": 4, "shortest_Å": 2.52, "mean_Å": 2.73}, "W": {"count": 3, "shortest_Å": 2.68, "mean_Å": 2.77}}, "charge_e": 0.61, "volume_Å³": 11.4, "moment_μB": 0.0, "atoms_near": "N 1.97 -0.36 -0.79; Ru 0.21 -1.87 1.68; N -1.65 1.88 0.42; N 0.85 2.33 -0.75; Ru -2.36 0.45 -1.12; W -1.76 0.58 1.93; W 1.31 -2.37 -0.57; N -2.21 -1.52 -0.79; N -0.75 0.40 -2.67; Ru 1.32 0.92 -2.33; W 2.55 1.31 0.24; Ru 0.73 0.78 2.70; N -1.71 -1.41 2.09; N 1.06 -1.92 -2.48; N 1.77 2.25 1.79; W -0.97 3.11 -1.01; Ru -1.12 -3.19 -0.71; N 2.32 -2.18 1.45"}, "host_atoms_displaced_over_1_Å_at_the_start": {"N": 1}, "rise_in_the_cell's_pressure_on_insertion_GPa": 0.78, "estimated_change_at_a_relaxed_volume_eV": {"solution_energy": -0.03, "barrier": -0.08}, "at_the_top": {"neighbours": {"N": {"count": 3, "shortest_Å": 1.97, "mean_Å": 2.05}, "Ru": {"count": 4, "shortest_Å": 2.4, "mean_Å": 2.62}, "W": {"count": 3, "shortest_Å": 2.6, "mean_Å": 2.79}}, "charge_e": 0.81, "volume_Å³": 10.2, "moment_μB": 0.0, "atoms_near": "N 0.15 1.74 -0.91; N -1.55 -0.23 1.24; N 2.00 -0.55 -0.66; Ru -0.27 -1.98 1.33; W 1.16 0.46 -2.29; Ru -1.76 1.82 0.80; Ru -2.59 -0.57 -0.39; W 2.17 -0.97 1.33; Ru 1.08 -2.24 -1.17; W -1.68 1.69 -1.91; N 2.79 0.99 1.08; Ru 2.16 2.28 -0.45; N -0.77 0.41 -3.15; Ru -1.38 -3.16 -0.76"}, "moving_most_across_the_top": "the guest", "at_the_end": {"neighbours": {"N": {"count": 1, "shortest_Å": 2.22, "mean_Å": 2.22}, "Ru": {"count": 5, "shortest_Å": 2.31, "mean_Å": 2.5}, "W": {"count": 2, "shortest_Å": 2.59, "mean_Å": 2.68}}, "charge_e": 0.4, "volume_Å³": 10.8, "moment_μB": 0.0}, "jump_Å": 4.21, "neighbours_left_behind": 8, "other_atoms_that_moved_over_1_Å": [], "band": [[0.0, 0.0], [0.5, 0.12], [1.2, 0.63], [1.8, 1.27], [2.5, 1.55], [3.0, 1.46], [3.6, 1.21], [4.2, 1.07]], "other_bands'_tops_eV": ["1.42 (to no well)", "1.46 (to no well)", "2.81 (unfinished)", "2.82 (unfinished)"], "moved_with_spin": false, "rise_in_the_cell's_pressure_from_start_to_top_GPa": 1.19}, "notes_on_the_results": {"doubts": ["The host settled by 0.3 eV around this guest, so its cell is no longer quite the one that other guests met."]}}, {"cell": 3, "solution_energy_eV": {"r²SCAN": -0.35, "PBEsol": -0.52, "RPBE": -0.03}, "barrier_eV": {"r²SCAN": 1.34, "PBEsol": 1.54, "RPBE": 1.17}, "top_over_the_element_eV": {"r²SCAN": 0.99, "PBEsol": 1.02, "RPBE": 1.13}, "end_over_start_eV": {"r²SCAN": 0.83, "PBEsol": 0.87, "RPBE": 0.8}, "log10_of_the_hop's_rate_per_s": {"100 °C": {"r²SCAN": -5.1, "PBEsol": -7.8, "RPBE": -2.9, "spread": 4.9}, "400 °C": {"r²SCAN": 3.1, "PBEsol": 1.7, "RPBE": 4.4, "spread": 2.7}}, "host_settled_in_another_run_by_eV": {"r²SCAN": 0.37}, "in_r²SCAN": {"start's_distance_from_the_void_Å": 0.2, "at_the_start": {"neighbours": {"N": {"count": 1, "shortest_Å": 2.09, "mean_Å": 2.09}, "Ru": {"count": 6, "shortest_Å": 2.49, "mean_Å": 2.63}, "W": {"count": 3, "shortest_Å": 2.54, "mean_Å": 2.82}}, "charge_e": 0.31, "volume_Å³": 11.3, "moment_μB": 0.0, "atoms_near": "N -1.43 1.51 -0.12; Ru 1.71 0.42 1.75; Ru -0.33 1.65 -1.87; Ru 0.32 -1.17 -2.21; W 1.06 -2.25 0.48; Ru -0.35 2.10 1.62; Ru 1.65 2.18 -0.23; W -2.38 0.35 1.31; Ru 2.61 -0.29 -1.09; N -2.82 -1.01 -0.04; N -0.84 -2.88 0.95; Ru -0.36 -0.02 3.13; W -1.68 -2.54 -0.93; N 2.16 -1.49 2.03; N -0.09 0.39 -3.40; N -1.74 -1.48 -2.67"}, "host_atoms_displaced_over_1_Å_at_the_start": {"N": 3}, "rise_in_the_cell's_pressure_on_insertion_GPa": 1.0, "estimated_change_at_a_relaxed_volume_eV": {"solution_energy": -0.05, "barrier": -0.09}, "at_the_top": {"neighbours": {"N": {"count": 1, "shortest_Å": 2.32, "mean_Å": 2.32}, "Ru": {"count": 6, "shortest_Å": 2.47, "mean_Å": 2.69}, "W": {"count": 2, "shortest_Å": 2.55, "mean_Å": 2.77}}, "charge_e": 0.41, "volume_Å³": 11.9, "moment_μB": 0.0, "atoms_near": "N 0.72 -1.61 1.51; N -2.00 1.30 -0.57; Ru -0.22 2.10 1.27; W 0.28 -2.52 -0.21; Ru 1.18 2.15 -0.76; Ru 2.02 -0.39 -1.70; Ru -0.43 -1.22 -2.37; Ru -0.94 1.53 -2.21; Ru 1.34 -0.06 2.56; W -2.88 0.35 0.79; Ru -1.27 0.21 2.88; N -1.56 -3.04 0.56"}, "moving_most_across_the_top": "Ru, 2.9 Å from the guest", "at_the_end": {"neighbours": {"N": {"count": 1, "shortest_Å": 2.03, "mean_Å": 2.03}, "Ru": {"count": 6, "shortest_Å": 2.47, "mean_Å": 2.62}, "W": {"count": 1, "shortest_Å": 2.78, "mean_Å": 2.78}}, "charge_e": 0.45, "volume_Å³": 11.8, "moment_μB": 0.0}, "jump_Å": 1.97, "neighbours_left_behind": 5, "other_atoms_that_moved_over_1_Å": ["Ru 2.0"], "band": [[0.0, 0.0], [0.0, 0.11], [0.1, 0.35], [0.3, 0.65], [0.6, 1.05], [0.8, 1.42], [0.7, 1.36], [1.4, 1.38], [1.9, 1.02], [2.0, 0.97]], "other_bands'_tops_eV": ["1.94", "1.95", "1.88 (unfinished)", "1.94 (unfinished)", "2.25 (unfinished)"], "moved_with_spin": false, "rise_in_the_cell's_pressure_from_start_to_top_GPa": 1.07}}], "run_times": ["a search for paths on the learned potential PET-MAD-S 1.6 (109 atoms): 3,012 s on 16 vCPUs (Intel Xeon).", "r²SCAN relaxations and elastic bands in our DFT code, for a guest in a void, 22 runs (109 atoms): 43 to 185 s each on one H100.", "searches for saddles and their ends with a learned potential, and not DFT, 11 runs (109 atoms): 32 to 178 s each on one shared H100.", "a search for paths on the learned potential PET-MAD-S 1.6, 4 runs (109 atoms): 1,264 to 2,447 s each on 4 vCPUs (AMD EPYC).", "searches for lower electronic states, and single points in r²SCAN, PBEsol and RPBE, in our DFT code, 10 runs (108 to 109 atoms): 35 to 163 s each on one H100.", "r²SCAN relaxation of an element's crystal in our DFT code (2 atoms): 9 s on 8 vCPUs (AMD EPYC).", "PBEsol relaxation of an element's crystal in our DFT code (2 atoms): 6 s on 8 vCPUs (AMD EPYC).", "RPBE relaxation of an element's crystal in our DFT code (2 atoms): 7 s on 8 vCPUs (AMD EPYC).", "searches for lower electronic states, and single points in r²SCAN, PBEsol and RPBE, in our DFT code, 2 runs (108 atoms): 39 to 40 s each on one H200."]}